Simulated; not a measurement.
{"formula": "Na4CoAuO5", "space_group": "Cmcm", "property": "Bader charges", "method": {"name": "r²SCAN+U (U = 2.3 eV on Co), with Bader's analysis of the density", "program": "our DFT code", "known_error": "In our tests on over 100 crystals, our DFT code's and VASP's mean charges of an element differed by 0.01 e in the median, and by about 0.3 e at most, in perchlorates, where our DFT code's match a calculation with all the electrons."}, "notes": ["Sites are numbered by element in the order of the structure's list, and are given only where an element's atoms differ by 0.05 e or more.", "A Bader charge is not an oxidation state: in a salt it's usually smaller, and in an alloy it also counts how the atoms share the space.", "Our own script averages the atoms' charges, and gives any maximum of the density on a bond between two like atoms of a non-metal or metalloid to those atoms.", "The values leave out spin–orbit coupling.", "The remaining notes are on the crystal's structure and ground state.", "In our tests on oxides, the gap in r²SCAN with a U missed measured ones by 0.5 eV on average, and was about as often too wide as too narrow.", "r²SCAN+U can choose the wrong magnetic order, or give one to a crystal that really has none."], "values": {"mean_charges_e": {"Na": 0.87, "Co": 1.56, "Au": 0.97, "O": -1.2}, "charges_of_unlike_sites_e": {"O1": -1.26, "O2": -1.19}, "mean_basin_volumes_Å3": {"Na": 8.5, "Co": 9.3, "Au": 20.8, "O": 15.6}}, "structure": {"cell": {"a": 9.44, "b": 5.772, "c": 10.445}, "sites": [["Na", "8e", 0.3298, 0, 0], ["Na", "8g", 0.1857, 0.1741, 0.25], ["Co", "4c", 0, 0.7287, 0.25], ["Au", "4a", 0, 0, 0], ["O", "4c", 0, 0.4256, 0.25], ["O", "16h", 0.1399, 0.1529, 0.6169]], "relaxed_in": "r²SCAN+U (U = 2.3 eV on Co)", "starting_structure": "a measured one from the Crystallography Open Database"}, "ground_state": {"method": "r²SCAN+U", "program": "our DFT code", "energy_above_hull_meV_per_atom": 12, "magnetic_order": "antiferromagnetic"}, "run_times": {"this_property": ["Our DFT code, r²SCAN+U single point with Bader charges (22 atoms, 144 k-points, spin-polarised): 40 s on 16 vCPUs (AMD EPYC)."]}}